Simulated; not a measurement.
{"formula": "ScMoB2", "space_group": "Pmc2_1", "property": "optical response and colour of a metal", "method": {"name": "r²SCAN", "program": "dft", "known_error": "In our tests on 21 metals, its reflectance near 633 nm missed the measured one by 4 percentage points in the median, but by 19 to 28 in copper, TiN and AuAl₂, and in an earlier test by 38 in VN."}, "notes": ["The spectrum is that of independent particles, without local fields or spin–orbit coupling. The free electrons' damping isn't calculated, but taken as 0.1 eV. The transitions between bands are smeared by 0.1 eV, and their lifetimes, which would smooth peaks and dips, are left out.", "A reflectance is a flat surface's at normal incidence, and the colour is that of its mirror reflection in daylight. They and ε are means over polarisations. The film is free-standing and has that mean ε, and the sunlight is AM1.5G. The sphere is far smaller than the wavelength, and a value for a range is a mean over photon energy. The dip is the lowest clear local minimum from 390 to 750 nm, and its place is only rough.", "The lowest plasmon is taken as the first energy at which ε₁ rises through zero with an ε₂ under 2, or under 5 if that zero is sharp. The strongest peak of energy loss can lie far higher. Over 8 eV ε₁ often grazes zero, so the plasmon can be many eV wide, and another zero could have counted. Its energy hasn't been tested against measurement."], "values": {"unscreened_plasma_energy_of_free_electrons_eV": 4.41, "least_unscreened_plasma_energy_over_polarisations_eV": 2.26, "polarisation_of_plasmon_and_onset": "along a", "lowest_plasmon_eV": 20.71, "interband_onset_eV": null, "reflectance_percent": {"450 nm": 46, "550 nm": 44, "633 nm": 50, "650 nm": 51}, "permittivity_at_633_nm": {"ε1": 10, "ε2": 18}, "dip_in_reflectance": {"wavelength_nm": 540, "reflectance_percent": 44}, "interband_ε2": {"0.5 eV": 15, "0.75 eV": 11, "1 eV": 7.9, "1.25 eV": 11, "1.5 eV": 16, "2 eV": 17, "3 eV": 18, "5 eV": 11}, "colour_CIELAB": {"L*": 73, "a*": 4, "b*": 0, "C*": 4}, "sunlight_absorbed_by_an_opaque_piece_percent": 48, "daylight_through_a_10_nm_film_percent": 24, "width_of_hyperbolic_range_eV": 0.8, "absorption_of_a_small_sphere_in_water_um2_per_um3": {"400 to 700 nm": 12, "700 to 1350 nm": 4.1}, "mean_interband_ε2_from_800_to_2500_nm": 11}, "structure": {"cell": {"a": 3.108, "b": 4.809, "c": 6.133}, "sites": [["Sc", "2a", 0, 0.1287, 0], ["Mo", "2b", 0.5, 0.3863, 0.3501], ["B", "2a", 0, 0.3603, 0.6351], ["B", "2b", 0.5, 0.1806, 0.6936]], "relaxed_in": "r²SCAN", "starting_structure": "a calculated one from the Alexandria database"}, "ground_state": {"method": "r²SCAN", "program": "dft", "energy_above_hull_meV_per_atom": 62, "magnetic_order": "none"}, "notes_on_the_results": {"notes": ["The free electrons' plasma energy is 4.41 eV (6.6 along a, 2.3 along b and 3.1 along c). The plasmon is given for light polarised along a, where the crystal conducts best. That polarisation's ε₁ first rises through zero at 2.14 eV, but with an ε₂ of 6.4 that is too damped to count as a plasmon. The lowest zero that is sharp, or has little loss, is the plasmon at 20.71 eV.", "Up to 8 eV, the mean ε₂ of the transitions between bands has a local peak of 19 at 2.5 eV. For light polarised along a, the ε₂ of the transitions between bands is already over 1 at 0.3 eV, the lowest energy that is looked at, so no onset is given. A clear window, in which it stays under 1 just above the plasmon, is looked for only where the plasmon lies under 5 eV.", "At 633 nm, by axis, ε is −3.2 + 7.7i along a, 14 + 21i along b and 20 + 25i along c. Depending on the polarisation, it reflects 49% along a, 50% along b and 53% along c, a contrast of 4 points.", "Between 0.5 and 5 eV, a small sphere of it in water absorbs with its most prominent peak at 2.05 eV, where its cross-section for each volume is 14 μm² per μm³ and ε is −1.6 + 6.8i for the polarisation that absorbs most. By 5 eV that cross-section has risen further, to 43. The sphere's plasmon needs ε₁ near −3.5 and a small ε₂.", "From 0.61 eV to 1.41 eV the crystal is hyperbolic: ε₁ is negative for one polarisation and positive for another, and in both larger in size than ε₂. The loss matters least at 1.08 eV, where ε is −30 + 13i along a, 26 + 8.3i along b and 20 + 7.9i along c. Its lower end is set by the positive ε₁, and just beyond it ε is 10 + 11i along b. Its upper end is set by the negative ε₁, and just beyond it ε is −10 + 10i along a."]}, "run_times": {"this_property": ["r²SCAN single point with independent-particle optics (8 atoms, 600 k-points, 300-point k-mesh for the optics, 83 bands, k·p interpolation between the k-points): 43 s on 4 vCPUs (AMD EPYC)."]}}